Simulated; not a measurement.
{"formula": "Sc2TiGaN", "space_group": "P4/mmm", "property": "plasma frequency and Fermi velocity", "method": {"name": "r²SCAN", "program": "The DFT code and BoltzTraP2 26.3.1", "known_error": "In our tests on 28 metals, its plasma frequencies missed the measured ones by 13% in the median and were mostly too high, most of all in the magnets Fe and FeSn, at 1.7 and 2.6 times the measured."}, "notes": ["BoltzTraP2 interpolated the bands from 135 irreducible k-points. The sums over the Fermi surface are at 300 K, without spin–orbit coupling. The plasma frequency is Drude's, unscreened. All electrons are taken to have one mean free path λ, which isn't calculated. Correlations that make electrons heavier are left out.", "These are the figures of the magnetic order that is given, and can change much with that order.", "The remaining notes are on the crystal's structure and ground state.", "r²SCAN can give a metal moments that are too large, or that the real one lacks, and can choose the wrong order."], "values": {"plasma_frequency_eV": 2.84, "rms_fermi_velocity_1e5_m_per_s": 3.49, "resistivity_times_mean_free_path_1e-16_ohm_m2": 21.6, "lowest_plasma_frequency_eV": 2.62, "highest_plasma_frequency_eV": 3.24, "resistivity_times_mean_free_path_along_best_axis_1e-16_ohm_m2": 17.2, "resistivity_times_mean_free_path_along_worst_axis_1e-16_ohm_m2": 24.7}, "structure": {"cell": {"a": 4.382, "c": 4.097}, "sites": [["Sc", "2e", 0, 0.5, 0.5], ["Ti", "1a", 0, 0, 0], ["Ga", "1c", 0.5, 0.5, 0], ["N", "1b", 0, 0, 0.5]], "relaxed_in": "r²SCAN", "starting_structure": "a calculated one from the Alexandria database"}, "ground_state": {"method": "r²SCAN", "program": "dft", "energy_above_hull_meV_per_atom": 58, "magnetic_order": "antiferromagnetic"}, "notes_on_the_results": {"notes": ["The plasma frequency is 2.62 eV in the ab plane and 3.24 along c, with a root mean square of 2.84. On their own k-mesh, these sums have 0.40 states per eV and atom at the Fermi level.", "The resistivity times λ is 24.7 × 10⁻¹⁶ Ω m² in the ab plane and 17.2 along c, with a harmonic mean of 21.6."]}, "run_times": {"this_property": ["r²SCAN single point with band energies, 3 runs (10 atoms, 588 k-points, spin-polarised): from 9 s (bands at 135 k-points) to 17 s (bands at 320 k-points) on 16 vCPUs (AMD EPYC), summing to 40 s.", "BoltzTraP2, band interpolation and Boltzmann transport, 2 runs (10 atoms, 10 bands): 4 s (60 irreducible k-points) and 5 s (135 irreducible k-points) on 4 vCPUs (AMD EPYC).", "Together these used 11 vCPU-minutes."]}}